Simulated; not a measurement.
{"formula": "Ta4Mn5Al", "space_group": "P4/mmm", "property": "orbital make-up of the electronic states", "method": {"name": "r²SCAN, with Löwdin's projections of the states", "program": "our DFT code", "known_error": "In our tests on 61 crystals, our DFT code and VASP agreed within 0.05 eV on a centre and 1 point on a share nine times in ten, but another choice of orbitals often changes a share by 10 to 60% of itself, and typically moves a centre by 0.1 eV, or by 0.3 for an early metal's d and 0.7 for a metal's p."}, "notes": ["Our DFT code projects the states on free atoms' orbitals, made orthogonal by Löwdin's method, and our own script averages over energy, so counts and shares are approximate.", "A shell's centre is the mean energy of the middle 80% of its filled states, over all its element's atoms, and its marks are the means around their 10% and 90% points. Its count includes its share of the bonds, so a formally empty shell has one too.", "Energies are from the Fermi level, and states are counted down to −12 eV, or −17 for Ta 5d and Al 3p. A shell may have gaps between its marks, so its centre is a mean and needn't be a level. Weight in a distant band can pull a mark far out, and the centre too.", "Densities of states are of both spins, and are converged to about 5%, except beside narrow peaks and in dips. Those at the Fermi level are averaged over about 0.1 eV, so beside a steep edge they take in its tail.", "The rest of the states lies in shells that aren't named, such as most elements' outer s, or in no orbital, as between the atoms. Most metals' empty p shells aren't projected on, so their neighbours' counts and shares take in part of that weight.", "These states are calculated without spin–orbit coupling, which would split Ta 5d.", "The remaining notes are on the crystal's structure and ground state.", "r²SCAN can give a metal moments that are too large, or that the real one lacks, and can choose the wrong order.", "r²SCAN's large moments on Mn made several metals' volumes over 5% too large in our tests."], "values": {"filled_shells": {"Ta 5d": {"electrons_per_atom": 4.0, "centre_eV": -2.86, "lower_mark_eV": -4.7, "upper_mark_eV": -1.1}, "Mn 3d": {"electrons_per_atom": 5.9, "centre_eV": -2.34, "lower_mark_eV": -4.1, "upper_mark_eV": -1.0}, "Al 3p": {"electrons_per_atom": 2.7, "centre_eV": -3.58, "lower_mark_eV": -7.1, "upper_mark_eV": -0.9}}, "states_at_the_fermi_level_per_eV_per_atom": 0.28, "mean_states_per_eV_per_atom_in_ranges_from_the_fermi_level": {"−1.5 to 0 eV": 0.8, "−0.3 to 0 eV": 0.31, "0 to 0.3 eV": 0.34, "0 to 1.5 eV": 1.07}, "shares_at_the_fermi_level_percent": {"Mn 3d": 43, "Ta 5d": 32, "Al 3p": 6, "the rest": 18}, "states_at_the_fermi_level_per_eV_per_atom_of_its_element": {"Ta 5d": 0.23, "Mn 3d": 0.24, "Al 3p": 0.17}}, "structure": {"cell": {"a": 3.054, "c": 15.536}, "sites": [["Ta", "2g", 0, 0, 0.0975], ["Ta", "2g", 0, 0, 0.2932], ["Mn", "1c", 0.5, 0.5, 0], ["Mn", "2h", 0.5, 0.5, 0.1969], ["Mn", "2h", 0.5, 0.5, 0.4007], ["Al", "1b", 0, 0, 0.5]], "relaxed_in": "r²SCAN", "starting_structure": "a calculated one from the Alexandria database"}, "ground_state": {"method": "r²SCAN", "program": "our DFT code", "energy_above_hull_meV_per_atom": 54, "magnetic_order": "ferromagnetic"}, "notes_on_the_results": {"notes": ["Within 1.5 eV of the Fermi level the density of states, per eV and atom and averaged over about 0.1 eV, is highest (1.96) at +1.05 eV. Within 1.5 eV of the Fermi level it is lowest (0.28) at the Fermi level."]}, "run_times": {"this_property": ["Our DFT code, r²SCAN single point with density of states (10 atoms, 432 k-points, 2,205-point k-mesh for the density of states, spin-polarised): 34 s on 16 vCPUs (AMD EPYC)."]}}